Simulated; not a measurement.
{"title": "Diffusion of Ta through AuAl₂, by Al vacancies", "series": ["Guests in AuAl₂, on the Al site", "Ta in intermetallic compounds, on a host atom's site"], "method": "Plane-wave PAW DFT in our DFT code, in a neutral periodic cell of the ideal crystal, of fixed size, at 0 K, with no zero-point energy or spin–orbit coupling. The learned potential PET-MAD-S 1.6 proposed starting structures, and gives none of the values. r²SCAN relaxed them with quicker settings: a 2×2×2 k-mesh, a smearing of 0.2 eV, coarser grids, larger cores for a host's late metals, and plane waves that fade out around 390 eV. r²SCAN's energies are single points at those structures, on a 6×6×6 mesh (interpolated from a coarser one) with that cutoff at 450 eV and a search for lower electronic and magnetic states, and are extrapolated from a smearing of 0.1 eV to none. PBEsol, RPBE and optB86b-vdW gave single points on the coarse mesh, with spin only where r²SCAN has moments and with those structures stretched to each one's own lattice, and take r²SCAN's correction for the mesh. Tantalum has 13 valence electrons.", "search": "The potential found 14 forms and tried 94 paths between them. r²SCAN then made 16 relaxations, screened the saddles that could matter by single points, and made 5 climbing-image elastic bands, from bent starts. No saddle's vibrations were calculated. The search allows one vacancy, within 5.5 Å of the guest, and at most one host atom on a wrong site, so it leaves out clusters of vacancies. This is diffusion through the perfect lattice, while in a real film grain boundaries are often much faster.", "definitions": "The migration barrier is the highest saddle of the lowest path found on which the guest can travel without end, over the defect's lowest form. The pair has to travel as a whole, so the vacancy must also get round the guest, or leave it and come back. A binding energy is positive where the two attract. The activation energies are the highest saddle over the lone guest on its site, with and without the cost of making the vacancy, and hold at low temperature while few guests are paired. But where a vacancy costs less than the binding energy, most guests on these sites are paired in equilibrium, so the one with equilibrium vacancies counts from the pair, and equals the migration barrier. Clusters aren't allowed for. A guest that prefers another sort of site has to pay that difference too. A removed host atom goes to a reservoir at either of two limits. Each is where the host meets that pure element (face-centred cubic Au; face-centred cubic Al) or, if that comes first, where the other element's vacancies cost nothing. Each method has its own limits, which are named as in r²SCAN. These are outer bounds, which ignore antisites, the host's other compounds and any that the guest would form. A relaxation volume is by how much the defect would swell a free crystal, and directions are on the conventional cell's three axes.", "known_errors": "Against measurements, the main method's activation energies with equilibrium vacancies, taken at a pure element's chemical potential or midway between the two and not at these records' narrower limits, were 51% off on average (2.25 eV, and at worst 101% too high, for Mo in MoSi₂) for 10 cases in TiC, ZrC, NbC, NiAl, MoSi₂, TiSi₂, CoSi₂ and TiN, and 9 were too high. That misses our mark for the values. The other functionals erred alike. The cell's size and the search's limits explain a part. The rest, which wasn't tested, is probably that real samples are off stoichiometry, and diffuse by clusters of defects or along boundaries. So diffusion in a real film may be many decades faster. The barrier wasn't checked apart from the other terms. In tests, a final mesh 1.6 times as dense moved 9 barriers by 0.01 eV on average (0.4% of their size, and 0.03 eV at most), and 21 vacancies' formation energies by 0.03 eV on average (1.4% of their size, and 0.13 eV at most). Cells of twice the size moved 14 barriers by 0.09 eV on average (3.0% of their size, and 0.39 eV at most), and 12 vacancies' formation energies by 0.07 eV on average (2.3% of their size, and 0.29 eV at most). VASP in our DFT code's place moved 7 barriers by 0.01 eV on average (0.3% of their size, and 0.02 eV at most), and 4 vacancies' formation energies by 0.01 eV on average (0.3% of their size, and 0.02 eV at most). The search can miss a lower path or form. Of 53 routes that a test searched again, twice as hard and with other potentials, 4 ended with a saddle or a resting form over 0.1 eV lower, and 2 with one that much higher, by up to 23% of the barrier. Binding energies are less sure in proportion. The denser mesh moved 7 of them by 0.03 eV on average (9% of their size, and 0.06 eV at most), and the larger cells moved 10 by 0.04 eV (10%, and 0.14 eV at most).", "host": {"name": "AuAl₂", "structure": "fluorite", "space_group": "Fm-3m (225)", "r²SCAN lattice constants, Å": [6.012, 6.012, 6.012], "r²SCAN bulk modulus, GPa": 118, "supercell": "96 sites, at least 12.02 Å from their images", "formation energy, eV per atom": {"r²SCAN": -0.48, "PBEsol": -0.45, "RPBE": -0.42, "optB86b-vdW": -0.44}, "r²SCAN mean Bader charges, e": {"Au": -3.81, "Al": 1.9}, "r²SCAN chemical potentials, in eV from the pure elements'": {"Au-rich": {"Au": 0.0, "Al": -0.73}, "Al-rich": {"Au": -1.45, "Al": 0.0}}}, "values": {"migration barrier, eV": {"r²SCAN": 1.58, "PBEsol": 1.46, "RPBE": 1.53, "optB86b-vdW": 1.43}, "vacancy's formation energy, eV": {"against pure Al": {"r²SCAN": 1.9, "PBEsol": 1.92, "RPBE": 1.49, "optB86b-vdW": 1.74}, "Au-rich": {"r²SCAN": 1.18, "PBEsol": 1.24, "RPBE": 0.86, "optB86b-vdW": 1.08}, "Al-rich": {"r²SCAN": 1.9, "PBEsol": 1.92, "RPBE": 1.49, "optB86b-vdW": 1.74}}, "activation energy with equilibrium vacancies, eV": {"Au-rich": {"r²SCAN": 2.43, "PBEsol": 2.34, "RPBE": 1.89, "optB86b-vdW": 2.13}, "Al-rich": {"r²SCAN": 3.16, "PBEsol": 3.02, "RPBE": 2.52, "optB86b-vdW": 2.79}}, "binding energy of the lowest pair, eV": {"r²SCAN": 0.33, "PBEsol": 0.36, "RPBE": 0.5, "optB86b-vdW": 0.38}, "activation energy at a fixed concentration of vacancies, eV": {"r²SCAN": 1.26, "PBEsol": 1.1, "RPBE": 1.03, "optB86b-vdW": 1.05}, "r²SCAN binding energy of a pair 5.21 Å apart, partly with the quicker settings, eV": 0.0, "the path's highest hop that moves the guest": {"in which": "the guest moves 2.28 Å", "its top over the lowest pair, eV": {"r²SCAN": 1.58, "PBEsol": 1.46, "RPBE": 1.53, "optB86b-vdW": 1.43}}, "directions": "That barrier is for travel in all three dimensions.", "agreement": "r²SCAN, PBEsol, RPBE and optB86b-vdW put the migration barrier from 1.43 to 1.58 eV, a spread of 9% of r²SCAN's value."}, "rates": {"about": "Each is log₁₀ of a rate in s⁻¹, as ν exp(−E/kT) with that functional's energy. ν is 2.7 THz, the frequency in a sine-shaped well of the limiting hop's r²SCAN height, length and mass. That leaves out the entropy and the number of equivalent hops, which can add two or more decades, and an error of 0.1 eV is 0.75 decades at 400 °C.", "one pair's passages over the highest saddle": {"100 °C": {"r²SCAN": -9.0, "PBEsol": -7.2, "RPBE": -8.2, "optB86b-vdW": -6.8}, "400 °C": {"r²SCAN": 0.6, "PBEsol": 1.5, "RPBE": 1.0, "optB86b-vdW": 1.8}, "800 °C": {"r²SCAN": 5.0, "PBEsol": 5.6, "RPBE": 5.2, "optB86b-vdW": 5.7}}}, "the lowest form, in r²SCAN": {"form": "The guest lies off the sites, 2.6 Å from the nearest. Empty sites: Al (2.6 Å from the guest), Al (2.6 Å from the guest).", "guest's nearest atoms' distances, Å": {"Al": [2.72, 2.72, 2.72, 2.72, 2.72, 2.72], "Au": [2.98, 2.98, 2.98, 2.98, 2.98, 2.98]}, "guest's Bader charge, e": 0.53, "guest's Bader volume, Å³": 18.0, "guest's moment, μB": 0.0, "relaxation volume, Å³": 0.7, "atoms around the guest (x y z from it, Å)": "Al -1.60 1.50 -1.60; Al 1.60 1.60 -1.50; Al 1.50 -1.60 -1.60; Al -1.50 1.60 1.60; Al -1.60 -1.60 1.50; Al 1.60 -1.50 1.60; Au -0.01 2.98 -0.01; Au 0.01 0.01 -2.98; Au 2.98 -0.01 -0.01; Au -2.98 0.01 0.01; Au -0.01 -0.01 2.98; Au 0.01 -2.98 0.01"}, "the highest saddle, in r²SCAN": {"on a hop in which": "the guest moves 2.28 Å", "guest's nearest atoms' distances, Å": {"Au": [2.59, 2.59, 2.74], "Al": [2.83, 2.83, 3.25, 3.25]}, "guest's Bader charge, e": 1.11, "guest's Bader volume, Å³": 20.1, "guest's moment, μB": 0.0, "relaxation volume, Å³": 0.9, "atoms around the guest (x y z from it, Å)": "Au -1.14 -0.61 2.25; Au 2.25 -0.61 -1.14; Au -0.99 2.35 -1.00; Al -2.60 0.95 0.56; Al 0.57 0.95 -2.60; Al -2.47 -2.05 0.51; Al 0.52 -2.05 -2.47; Au 1.93 2.35 1.93"}, "path": {"about": "Energies here are r²SCAN's with the quicker settings, over form A, which is the lowest with the final ones. These hops can be repeated without end, and each round advances the guest by 4.25 Å along [0 1 1] on average.", "forms": {"A": {"energy, eV": 0.0, "form": "The guest lies off the sites, 2.6 Å from the nearest. Empty sites: Al (2.6 Å from the guest), Al (2.6 Å from the guest)."}, "B": {"energy, eV": 0.0, "form": "The guest lies off the sites, 2.54 Å from the nearest. Empty sites: Al (2.5 Å from the guest), Al (2.5 Å from the guest)."}, "C": {"energy, eV": 0.17, "form": "The guest lies off the sites, 2.35 Å from the nearest. Empty sites: Al (2.3 Å from the guest), Al (2.3 Å from the guest)."}, "D": {"energy, eV": 0.44, "form": "The guest is on a site of Al, 0.1 Å from its centre. Empty site: Al (2.9 Å from the guest)."}}, "hops": [{"from": "A", "to": "B", "in which": "an atom of Al moves 3.02 Å", "top, eV": 0.95}, {"from": "B", "to": "C", "in which": "an atom of Al moves 3.09 Å", "top, eV": 1.18}, {"from": "C", "to": "D", "in which": "the guest moves 2.28 Å", "top, eV": 1.61}, {"from": "D", "to": "C", "in which": "the guest moves 2.28 Å", "top, eV": 1.61}, {"from": "C", "to": "B", "in which": "an atom of Al moves 3.09 Å", "top, eV": 1.18}, {"from": "B", "to": "A", "in which": "an atom of Al moves 3.02 Å", "top, eV": 0.95}]}, "run_times": ["r²SCAN relaxation of the perfect supercell, in our DFT code (96 atoms): 43 s on 16 vCPUs (AMD EPYC).", "r²SCAN single points at the full cutoff, on the fine mesh with a search for lower electronic states, and on the coarse mesh, in our DFT code, 5 runs (95 to 96 atoms): 24 to 28 s each on one H100.", "single points in PBEsol, RPBE, optB86b-vdW, in our DFT code, 4 runs (95 to 96 atoms): 11 to 18 s each on one H100.", "relaxations of a reference crystal or molecule in each functional, in our DFT code, 8 runs (1 to 3 atoms): 5 to 14 s each on 8 vCPUs (AMD EPYC, Intel Xeon).", "a search for forms and paths with the learned potential PET-MAD-S 1.6, which only proposes structures (95 atoms): 978 s on 8 vCPUs (AMD EPYC).", "a stretch of the search for the lowest path, which is many r²SCAN relaxations and elastic bands, in our DFT code (95 atoms): 173 s on one H100.", "a search for single sites' forms with the learned potential PET-MAD-S 1.6, which only proposes structures, 2 runs (95 to 96 atoms): 46 to 202 s each on 4 vCPUs (Intel Xeon).", "r²SCAN relaxations of one site, in our DFT code, 2 runs (95 to 96 atoms): 116 to 123 s each on 8 vCPUs (AMD EPYC, AMD EPYC 9755)."]}